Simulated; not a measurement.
{"formula": "La2PdO2", "space_group": "I4/mmm", "property": "refractive index and optical absorption", "method": {"name": "r²SCAN by independent particles, moved to HSE06's gap, without excitons, local fields, phonons or spin–orbit coupling", "program": "dft", "known_error": "In our tests on 54 crystals with direct gaps over 1.2 eV, it missed the refractive index measured below the gap by 3% on average, while Abbe numbers were about a quarter too high, and absorption near the edge was often only half the measured."}, "notes": ["r²SCAN misplaces the f levels of La, so the transitions from or to them are unreliable.", "The onsets share the error of HSE06's gap. We have no test on such crystals, and in our tests on nine compounds of Pd, Pt or Ir without moments, none an oxide, fluoride or chloride, HSE06 missed the measured gap by 0.3 eV on average, either way.", "Coordinates of k are in the reciprocal axes of the conventional cell."], "caution": "Some of these results are doubtful; see the notes after them.", "structure": {"cell": {"a": 4, "c": 12.913}, "sites": [["La", "4e", 0, 0, 0.3471], ["Pd", "2a", 0, 0, 0], ["O", "4d", 0, 0.5, 0.25]], "relaxed_in": "r²SCAN", "starting_structure": "a calculated one from the Alexandria database"}, "values": {"refractive_index_at_long_wavelengths": 3.99, "electronic_permittivity": 16.4, "refractive_index_at_589_nm": 2.38, "refractive_index_at_589_nm_by_polarisation": {"across c": 1.7, "along c": 3.74}, "birefringence_at_long_wavelengths": 1.514, "birefringence_at_589_nm": 2.035, "abbe_number": null, "onset_of_direct_absorption_at_1_per_μm_eV": 0.47, "onset_above_band_gap_eV": 0.17, "onset_of_direct_absorption_at_10_per_μm_eV": 1.05, "direct_absorption_at_589_nm_per_μm": 25, "efficiency_of_an_ideal_solar_cell_0.5_μm_thick_by_direct_absorption_percent": 5.1}, "ground_state": {"method": "r²SCAN", "program": "dft", "energy_above_hull_meV_per_atom": 89, "magnetic_order": "none"}, "notes_on_the_results": {"notes": ["Every transition is moved down by 0.11 eV, which makes the least direct gap 0.46 eV, as in HSE06. The band gap in HSE06 is 0.30 eV, and without phonons nothing is absorbed between the two.", "The transition across r²SCAN's least direct gap, at the zone-boundary point k = (0.5, 0.5, 0), is allowed: its Kane energy 2|p|²/m is 1.13 eV, as a mean over polarisations (1.7 across c and 0.00 along c). Another strong transition lies only 0.09 eV higher, and isn't counted.", "Some polarisation reaches 1 per μm at 0.46 eV, and at 1.23 eV all of them do, a spread of 0.77 eV. By axis, it is first reached at 0.46 eV across c and 1.23 eV along c.", "Up to 7 eV, the mean ε₂, smoothed by 0.1 eV, has peaks of 21 at 1.3 eV, 8.1 at 3.2 eV and 4.4 at 6.4 eV.", "Light of 589 nm lies above the direct gap, so the index there is the real part of a complex one, which we haven't tested and which can change fast with the wavelength. The mean index rises by 0.3210 from 656 to 486 nm, for an Abbe number of 4.3, which doesn't count, since the crystal absorbs at or near those wavelengths.", "The mean indices, the absorption, its onsets and the efficiency are from n and k averaged over the three principal polarisations, whose permittivities are the eigenvalues of the complex tensor. The electronic permittivity is the mean of those eigenvalues in the static limit, and so needn't be the mean index squared. At 589 nm the three polarisations have indices of 1.70, 1.70 and 3.74, and coefficients 4πk/λ of 30, 30 and 15 per μm. Where the polarisations differ much, a real film or powder can be far from their mean, depending on its grains' size and orientation.", "Sunlight (AM1.5G) offers 68.9 mA/cm² above the band gap of 0.30 eV, of which a film 500 nm thick on a mirror, with no reflection at its front, absorbs 66.6 by direct transitions. With only the radiative loss of a perfect absorber with that gap, a film's efficiency would be 5.1%.", "Where absorption is strong near so narrow a direct gap, a small error in that gap changes the index greatly, even at long wavelengths. So the index, the permittivity and any birefringence may be far off.", "The remaining notes are on the crystal's structure and ground state.", "In our tests on compounds of Rh, Ir, Pd, Pt or Au with oxygen or a halogen, so narrow a gap in r²SCAN was typically 45 to 65% narrower than HSE06's, which may itself be too wide."]}, "run_times": {"this_property": ["HSE06 single point with band energies (5 atoms, 147 k-points, bands at 5 k-points): 11 s on 16 vCPUs (AMD EPYC).", "HSE06 single point (5 atoms, 147 k-points): 10 s on 16 vCPUs (AMD EPYC).", "r²SCAN single point with independent-particle optics (5 atoms, 400 k-points, 200-point k-mesh for the optics, 76 bands, k·p interpolation between the k-points): 27 s on 4 vCPUs (AMD EPYC).", "r²SCAN single point with independent-particle optics (5 atoms, 400 k-points, 1 k-point for the optics, 37 empty bands): 10 s on 4 vCPUs (AMD EPYC).", "Together these used 8.1 vCPU-minutes."]}}